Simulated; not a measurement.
{"formula": "NaLuS2", "space_group": "R-3m", "property": "elastic stiffness", "method": {"name": "r²SCAN, from the stresses under strains of about 1% with the atoms relaxed, at 0 K", "program": "dft", "known_error": "In our tests of r²SCAN on semiconductors and insulators without moments, the bulk modulus was typically 6% from the measured one (167 crystals), and the shear modulus 4%, mostly too high (57)."}, "notes": ["The constants are the independent ones, in Voigt's notation, with x along a and y in the plane of a and b.", "The first three moduli are a polycrystal's, as Hill's means of Reuss's and Voigt's bounds, and they give the sound speeds and the Debye temperature. The hydrostatic bulk modulus is a single crystal's, in the limit of zero pressure. The minimum conductivity is Cahill's estimate of what vibrations alone would carry in the same solid fully disordered, at high temperature, and isn't the crystal's.", "An elastically stable crystal can still have unstable vibrations.", "The remaining notes are on the crystal's structure and ground state.", "The gap in r²SCAN is typically 20 to 30% too narrow, by our tests."], "structure": {"cell": {"a": 3.886, "c": 19.825}, "sites": [["Na", "3a", 0, 0, 0], ["Lu", "3b", 0, 0, 0.5], ["S", "6c", 0, 0, 0.2414]], "relaxed_in": "r²SCAN", "starting_structure": "a measured one from the Crystallography Open Database"}, "values": {"bulk_modulus_GPa": 52.4, "shear_modulus_GPa": 36.6, "young_modulus_GPa": 89.0, "poisson_ratio": 0.22, "elastically_stable": true, "elastic_constants_GPa": {"C11": 123, "C12": 29.0, "C13": 25.0, "C33": 78.9, "C44": 30.1, "C14": 5.6}, "density_g_per_cm3": 5.04, "hydrostatic_bulk_modulus_GPa": 51.2, "bulk_modulus_bounds_GPa": [51.2, 53.6], "shear_modulus_bounds_GPa": [35.3, 37.8], "universal_anisotropy_index": 0.39, "bulk_over_shear_modulus": 1.43, "young_moduli_along_x_y_z_GPa": [110, 110, 70.7], "linear_compressibilities_along_x_y_z_per_TPa": [5.02, 5.02, 9.49], "longitudinal_sound_speed_km_per_s": 4.48, "transverse_sound_speed_km_per_s": 2.69, "mean_sound_speed_km_per_s": 2.98, "debye_temperature_K": 319, "minimum_lattice_thermal_conductivity_W_per_m_K": 0.71}, "ground_state": {"method": "r²SCAN", "program": "dft", "energy_above_hull_meV_per_atom": 0, "magnetic_order": "none"}, "run_times": {"this_property": ["r²SCAN relaxation in a fixed cell for the elastic constants, 4 runs (4 atoms, 256 k-points, 3 steps): 12 to 21 s each on 16 vCPUs (Intel Xeon), summing to 71 s.", "r²SCAN relaxation in a fixed cell for the elastic constants (4 atoms, 256 k-points, 1 step): 6 s on 4 vCPUs (Intel Xeon).", "Together these used 19 vCPU-minutes."]}}